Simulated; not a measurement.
{"series": "added HCl (1/9 for each (1×1) cell), on H-ended (111) faces of the class: group IV", "what_changes": "the material, and with it the slab's cell and thickness", "about": "These values are gathered from the members' own records, and the series may have further members that aren't given here. A pair of members is compared in the methods that have both. The methods disagree on it if two put it in opposite orders, each by more than any stated margin, and it's otherwise too close to tell if one is within that margin. Signs are counted likewise. A percentage is null where the mean size is within the margin. Agreement between methods doesn't show that they're right.", "quantities": [{"quantity": "the mean energy of HCl(g) → HCl(surface, split or whole), in eV", "methods_and_checks": ["r²SCAN+rVV10, on the lowest structures that a search on learned potentials and DFT's relaxations found. A mean or a change counts from the starting surface. RPBE, rev-vdW-DF2 and HSE06 are single points on the r²SCAN+rVV10 structures and lattice, and of those only rev-vdW-DF2 has dispersion. The cell keeps the untreated lattice, so a modified layer can be strained. Energies have no zero-point, thermal or spin–orbit terms, and none is a barrier. Against measurements, r²SCAN+rVV10 overbound atoms on metals by a mean 12% of their bonds (28% for halogens), where RPBE erred by 5%, and its shifts of levels were off by 38%. Both missed our marks. No binding energy was checked on a semiconductor."], "members": [{"member": "Ge(111), with one H on each top Ge atom, at 0.8 per nm²", "note": "Back bonds broken in the cell: 1. Added atoms that lie beneath a neighbour: 0. Atoms other than H, N, O, S and halogens that lie over 1.2 Å from the starting places that they best match: 1 Ge (up to 1.4 Å). Still whole: 0 of the 1 HCl. A whole HCl that only dispersion holds didn't count, and would probably be lower.", "r²SCAN+rVV10": 0.02, "RPBE": 0.27, "rev-vdW-DF2": 0.0, "HSE06": 0.21}, {"member": "Si(111), with one H on each top Si atom, at 0.9 per nm²", "note": "Back bonds broken in the cell: 1. Added atoms that lie beneath a neighbour: 0. Atoms other than H, N, O, S and halogens that lie over 1.2 Å from the starting places that they best match: 1 Si (up to 1.5 Å). Still whole: 0 of the 1 HCl.", "r²SCAN+rVV10": -0.31, "RPBE": 0.03, "rev-vdW-DF2": -0.31, "HSE06": -0.06}], "agreement": {"margin": 0.03, "all methods": {"on_each_member's_sign": {"agree": 0, "disagree": 0, "too_close_to_tell": 2}, "on_each_pair's_order": {"agree": 1, "disagree": 0}}, "RPBE against r²SCAN+rVV10": {"on_each_member's_sign": {"agree": 0, "disagree": 0, "too_close_to_tell": 2}, "on_each_pair's_order": {"agree": 1, "disagree": 0}, "mean_difference": 0.295, "mean_absolute_difference_as_percent_of_the_mean_size": 178.8, "mean_absolute_difference_in_changes_between_members_as_percent_of_their_mean_size": 27.3}, "rev-vdW-DF2 against r²SCAN+rVV10": {"on_each_member's_sign": {"agree": 1, "disagree": 0, "too_close_to_tell": 1}, "on_each_pair's_order": {"agree": 1, "disagree": 0}, "mean_difference": -0.01, "mean_absolute_difference_as_percent_of_the_mean_size": 6.1, "mean_absolute_difference_in_changes_between_members_as_percent_of_their_mean_size": 6.1}, "HSE06 against r²SCAN+rVV10": {"on_each_member's_sign": {"agree": 1, "disagree": 0, "too_close_to_tell": 1}, "on_each_pair's_order": {"agree": 1, "disagree": 0}, "mean_difference": 0.22, "mean_absolute_difference_as_percent_of_the_mean_size": 133.3, "mean_absolute_difference_in_changes_between_members_as_percent_of_their_mean_size": 18.2}}}, {"quantity": "the rise of the vacuum level over the slab's inside, in eV", "methods_and_checks": ["r²SCAN+rVV10, on the lowest structures that a search on learned potentials and DFT's relaxations found. A mean or a change counts from the starting surface. RPBE, rev-vdW-DF2 and HSE06 are single points on the r²SCAN+rVV10 structures and lattice, and of those only rev-vdW-DF2 has dispersion. The cell keeps the untreated lattice, so a modified layer can be strained. Energies have no zero-point, thermal or spin–orbit terms, and none is a barrier. Against measurements, r²SCAN+rVV10 overbound atoms on metals by a mean 12% of their bonds (28% for halogens), where RPBE erred by 5%, and its shifts of levels were off by 38%. Both missed our marks. No binding energy was checked on a semiconductor. A rebuilt layer's shift of levels depends on the structure that its search ended in, which all the methods share. In 76 such layers a second search moved it by a mean 22% (0.24 eV) in r²SCAN+rVV10, and by up to 2 eV, with a change of sign. It moved 78 plain overlayers' shifts by a mean 4%, and seven of those by 0.05 to 0.5 eV."], "members": [{"member": "Ge(111), with one H on each top Ge atom, at 0.8 per nm²", "RPBE": 0.5, "rev-vdW-DF2": 0.5, "HSE06": 0.54}, {"member": "Si(111), with one H on each top Si atom, at 0.9 per nm²", "r²SCAN+rVV10": 0.32, "RPBE": 0.31, "rev-vdW-DF2": 0.31, "HSE06": 0.34}]}]}